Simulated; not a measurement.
{"formula": "Sc3Ir2Pt", "space_group": "P4/mmm", "property": "optical response and colour of a metal", "method": {"name": "r²SCAN", "program": "dft", "known_error": "In our tests on 21 metals, its reflectance near 633 nm missed the measured one by 4 percentage points in the median, but by 19 to 28 in copper, TiN and AuAl₂, and in an earlier test by 38 in VN."}, "notes": ["The spectrum is that of independent particles, without local fields or spin–orbit coupling. The free electrons' damping isn't calculated, but taken as 0.1 eV. The transitions between bands are smeared by 0.1 eV, and their lifetimes, which would smooth peaks and dips, are left out.", "A reflectance is a flat surface's at normal incidence, and the colour is that of its mirror reflection in daylight. They and ε are means over polarisations. The film is free-standing and has that mean ε, and the sunlight is AM1.5G. The sphere is far smaller than the wavelength, and a value for a range is a mean over photon energy. The dip is the lowest clear local minimum from 390 to 750 nm, and its place is only rough.", "The lowest plasmon is taken as the first energy at which ε₁ rises through zero with an ε₂ under 2, or under 5 if that zero is sharp. The strongest peak of energy loss can lie far higher. Over 8 eV ε₁ often grazes zero, so the plasmon can be many eV wide, and another zero could have counted. Its energy hasn't been tested against measurement."], "structure": {"cell": {"a": 3.176, "c": 10.081}, "sites": [["Sc", "1a", 0, 0, 0], ["Sc", "2g", 0, 0, 0.3287], ["Ir", "2h", 0.5, 0.5, 0.1659], ["Pt", "1d", 0.5, 0.5, 0.5]], "relaxed_in": "r²SCAN", "starting_structure": "a calculated one from the Alexandria database"}, "values": {"unscreened_plasma_energy_of_free_electrons_eV": 5.45, "least_unscreened_plasma_energy_over_polarisations_eV": 4.12, "polarisation_of_plasmon_and_onset": "along c", "lowest_plasmon_eV": 12.41, "interband_onset_eV": null, "reflectance_percent": {"450 nm": 30, "550 nm": 51, "633 nm": 64, "650 nm": 66}, "permittivity_at_633_nm": {"ε1": -7.4, "ε2": 10}, "dip_in_reflectance": {"wavelength_nm": 400, "reflectance_percent": 29}, "interband_ε2": {"0.5 eV": 62, "0.75 eV": 61, "1 eV": 41, "1.25 eV": 31, "1.5 eV": 19, "2 eV": 9.6, "3 eV": 6.7, "5 eV": 17}, "plasmonic_quality_−ε1/ε2_at_633_nm": 0.72, "colour_CIELAB": {"L*": 77, "a*": 3, "b*": 23, "C*": 24}, "sunlight_absorbed_by_an_opaque_piece_percent": 37, "daylight_through_a_10_nm_film_percent": 43, "width_of_hyperbolic_range_eV": 0.0, "absorption_of_a_small_sphere_in_water_um2_per_um3": {"400 to 700 nm": 25, "700 to 1350 nm": 4.0}, "mean_interband_ε2_from_800_to_2500_nm": 43}, "ground_state": {"method": "r²SCAN", "program": "dft", "energy_above_hull_meV_per_atom": 9, "magnetic_order": "none"}, "notes_on_the_results": {"notes": ["The free electrons' plasma energy is 5.45 eV (4.1 across c and 7.4 along c). The plasmon is given for light polarised along c, where the crystal conducts best. That polarisation's ε₁ first rises through zero at 2.59 eV, but with an ε₂ of 3.8 that is too damped to count as a plasmon. With such a loss a zero counts only if its width is under a fifth of its energy, and this one's width is 0.63 eV. The lowest zero that is sharp, or has little loss, is the plasmon at 12.41 eV.", "Up to 8 eV, the mean ε₂ of the transitions between bands has local peaks of 64 at 0.6 eV and 18 at 4.6 eV. For light polarised along c, the ε₂ of the transitions between bands is already over 1 at 0.3 eV, the lowest energy that is looked at, so no onset is given. A clear window, in which it stays under 1 just above the plasmon, is looked for only where the plasmon lies under 5 eV.", "At 633 nm, by axis, ε is −6.7 + 12i across c and −8.8 + 5.8i along c. Depending on the polarisation, it reflects 59% across c and 72% along c, a contrast of 13 points.", "Between 0.5 and 5 eV, a small sphere of it in water absorbs with its most prominent peak at 2.38 eV, where its cross-section for each volume is 35 μm² per μm³ and ε is −2.5 + 4.5i for the polarisation that absorbs most. The sphere's plasmon needs ε₁ near −3.5 and a small ε₂.", "From 0.52 eV to 0.59 eV, ε₁ is negative for one polarisation and positive for another. But to count as hyperbolic it has to be larger in size than ε₂ in both, and no such range is 0.05 eV wide. Within that stretch it comes nearest at 0.56 eV, where ε is 0.82 + 93i across c and −157 + 52i along c."]}, "run_times": {"this_property": ["r²SCAN single point with independent-particle optics (6 atoms, 588 k-points, 147-point k-mesh for the optics, 105 bands, k·p interpolation between the k-points): 50 s on 4 vCPUs (AMD EPYC)."]}}